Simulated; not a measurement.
{"formula": "In3AsSe3", "space_group": "Cm", "property": "spin–orbit splittings at the band edges", "method": {"name": "r²SCAN with spin–orbit coupling", "program": "dft", "known_error": "In our tests on 11 semiconductors with no atom heavier than tellurium, r²SCAN's split-off energies were typically 5% under the measured ones (in Carrier and Wei, arXiv:cond-mat/0403409), while its gaps are usually too narrow, and its spin splittings have had only one test against measurement (Sakano et al., arXiv:1205.3005)."}, "notes": ["The bands, and so the gap, were made self-consistent with spin–orbit coupling, with no atom moved.", "Coordinates of k are in the reciprocal axes of the conventional cell."], "caution": "Some of these results are doubtful; see the notes after them.", "structure": {"cell": {"a": 13.843, "b": 4.15, "c": 7.223, "beta": 100.01}, "sites": [["In", "2a", 0, 0, 0], ["In", "2a", 0.2284, 0, 0.7636], ["In", "2a", 0.488, 0, 0.4963], ["As", "2a", 0.4214, 0, 0.8108], ["Se", "2a", 0.1847, 0, 0.0885], ["Se", "2a", 0.6791, 0, 0.5335], ["Se", "2a", 0.9122, 0, 0.299]], "relaxed_in": "r²SCAN+rVV10", "starting_structure": "a calculated one from the Materials Project"}, "values": {"r²SCAN_gap_without_the_coupling_eV": 0.48, "r²SCAN_gap_with_the_coupling_eV": 0.47, "valence_top_at": "near k = (0.69, 0, −0.15)", "conduction_bottom_at": "near k = (0.01, 0, 0)", "valence_spin_splitting_meV": 3, "conduction_spin_splitting_meV": 1, "conduction_spin_splitting_coefficient_α_eV_Å": 0.23}, "ground_state": {"method": "r²SCAN+rVV10", "program": "dft", "energy_above_hull_meV_per_atom": 18, "magnetic_order": "none"}, "notes_on_the_results": {"notes": ["r²SCAN's gap with the coupling, 0.47 eV, is well under HSE06's with spin–orbit coupling, 0.90, which can make the spin splittings many times too large.", "Without the coupling, neither edge is a threefold level that lies clear of the other bands, so no split-off energy is given.", "Spins at the valence edge: the band's two branches lie 2.7 meV apart. The edge is a valley away from the k-points at which time reversal makes them meet, so it has no Rashba coefficient. Of such points the band comes nearest to the edge at Γ, 16 meV lower, near which its branches part by 2αk, with α of 0.24 eV Å along [0 1 0], 0.05 roughly along [1 0 −1], and next to nothing at right angles to both.", "Spins at the conduction edge: the band's two branches lie 1.2 meV apart. The edge lies 0.003 Å⁻¹ from Γ, where time reversal makes them meet, and under 1 meV lower than the band there. Near Γ they part by 2αk, with a linear coefficient α of 0.23 eV Å roughly along [0 0 1], 0.11 along [0 1 0], and next to nothing at right angles to both. The spins mix Rashba's pattern with Dresselhaus's. Their component along any one axis makes up at most 82% of their squared length, with each direction of k weighted by its splitting squared.", "The remaining notes are on the crystal's structure and ground state.", "In r²SCAN+rVV10, a gap as narrow as this crystal's is often half the real one, or less."]}, "run_times": {"this_property": ["r²SCAN single point, 2 runs (7 atoms): 14 s (48 k-points) and 24 s (200 k-points) on 4 vCPUs.", "r²SCAN single point with band energies, 2 runs (7 atoms, 120 k-points): 19 s (bands at 16 k-points) and 65 s (bands at 194 k-points) on 4 vCPUs (Intel Xeon 6975P-C).", "r²SCAN+SOC single point with band energies (7 atoms, 80 k-points, with a search for the band edges): 3.3 min on 16 vCPUs (Intel Xeon).", "Together these used 61 vCPU-minutes."]}}